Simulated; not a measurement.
{"formula": "K2SbB3O8", "space_group": "P2_1/c", "property": "lattice thermal conductivity", "of": {"temperature_K": 300}, "method": {"name": "the phonons' Boltzmann equation with three-phonon, four-phonon and isotope scattering, and wave-like tunnelling between branches, on forces from r²SCAN", "program": "The DFT code, phono3py 4.13 and FourPhonon 1.3, with our own scripts for the force constants", "known_error": "Our test against measurement left out runs that failed such a check."}, "notes": ["Wavevectors q are in the reciprocal axes of the conventional cell.", "The values leave out spin–orbit coupling.", "The remaining notes are on the crystal's structure and ground state.", "The gap in r²SCAN is typically 20 to 30% too narrow, by our tests."], "caution": "Some of these results are doubtful; see the notes after them.", "values": {"conductivity_W_per_m_K": null}, "structure": {"cell": {"a": 5.909, "b": 11.09, "c": 10.973, "beta": 103.23}, "sites": [["K", "4e", 0.2015, 0.1006, 0.4073], ["K", "4e", 0.2512, 0.1039, 0.0165], ["Sb", "4e", 0.3684, 0.6758, 0.7161], ["B", "4e", 0.1005, 0.1585, 0.7068], ["B", "4e", 0.2404, 0.7356, 0.4424], ["B", "4e", 0.3257, 0.5354, 0.1966], ["O", "4e", 0.0114, 0.7418, 0.8948], ["O", "4e", 0.05, 0.6278, 0.7088], ["O", "4e", 0.1571, 0.0466, 0.646], ["O", "4e", 0.2687, 0.6542, 0.1732], ["O", "4e", 0.303, 0.6459, 0.532], ["O", "4e", 0.3111, 0.2157, 0.7818], ["O", "4e", 0.4176, 0.7085, 0.9002], ["O", "4e", 0.4567, 0.5, 0.7394]], "relaxed_in": "r²SCAN", "starting_structure": "a measured one from the Crystallography Open Database"}, "ground_state": {"method": "r²SCAN", "program": "dft", "energy_above_hull_meV_per_atom": 0, "magnetic_order": "none"}, "notes_on_the_results": {"notes": ["The conductivity isn't settled, since the mesh of phonons is too coarse for it.", "The solution itself came to 1.22 W/(m K), as a mean over directions. That and the figures below may be far off, and count as no values. The force constants were fitted to the forces in 70 randomly displaced supercells, with Born charges found by perturbation theory with r²SCAN.", "By direction, the solution came to 1.49 W/(m K) along a, 1.02 along b and 1.05 along c, and its principal values are 1.02, 1.02 and 1.61. The lowest lies 14° from c.", "The heat capacity is 2.08 MJ/(m³ K). In displacements as large as classical thermal motion's, the cubic forces are 13% of the harmonic ones. The strongest bonds set that figure, which says little of a loosely held atom. Over all the modes, most of which carry little heat, the phonons' widths are on average 2.9% of their frequencies. Four-phonon collisions make 23% of the scattering of those that carry the heat.", "Half of the heat is carried by phonons below 59 cm⁻¹, and nine tenths below 244, in a spectrum that reaches 1399 and whose widest gap runs from 1068 to 1216. Half is carried by free paths of over 8.4 nm, in modes that hold 0.75% of the heat capacity. Half is carried by phonons that are faster than 2.4 km/s, and half by those that live longer than 3.4 ps. These medians follow whichever modes still carry the heat, so more scattering can raise them.", "By frequency, in steps of 50 cm⁻¹ from zero, the shares of the heat are 39, 35, 9, 5, 3, 2, 2 and 2%, with 5% above 400. By branch, counted from the lowest at each wavevector, the first 6 carry 23, 19, 8, 11, 3 and 2%, and the other 162 together 34%.", "These are the 8 modes with the largest shares of the heat on this mesh of 63 wavevectors, each with its number of equivalent wavevectors, its frequency, speed and lifetime, and their joint share: branch 4 at q = (1/7, 0, 0), ×2, 61 cm⁻¹, 5.7 km/s, 4.6 ps, 5.1%; branch 2 at q = (0, 1/3, 0), ×2, 36 cm⁻¹, 3.4 km/s, 9.0 ps, 5.0%; branch 1 at q = (1/7, 0, 0), ×2, 28 cm⁻¹, 3.2 km/s, 12 ps, 4.2%; branch 1 at q = (0, 1/3, 1/3), ×4, 44 cm⁻¹, 3.0 km/s, 5.7 ps, 4.0%; branch 1 at q = (0, 0, 1/3), ×2, 28 cm⁻¹, 2.8 km/s, 10 ps, 4.0%; branch 2 at q = (1/7, 0, 0), ×2, 28 cm⁻¹, 3.2 km/s, 10 ps, 3.5%; branch 1 at q = (1/7, 1/3, 0), ×4, 35 cm⁻¹, 2.6 km/s, 5.0 ps, 2.6%; branch 2 at q = (0, 1/3, 1/3), ×4, 46 cm⁻¹, 3.0 km/s, 3.6 ps, 2.6%. The modes nearest Γ also stand for the longer waves that the mesh misses, so their shares, and those of the lowest frequencies, depend on the mesh. The four-phonon rates are sampled at random, so the lifetime and share of a mode that is scattered mostly that way can be far off.", "It would be 23% higher without four-phonon scattering, 1% higher with one isotope of each element, and the same by relaxation times, which treat every collision as resisting the flow. Tunnelling between modes gives 34% of it, or 0.41 W/(m K), which is left out of the shares of the heat above. Our own correction for the longest sound waves, which phono3py's mesh samples poorly, gives 13% of the conductivity. In grains of 100 nm, whose walls scatter every phonon, it is 1.12 W/(m K), or 92% as much. That includes 0.41 W/(m K) of tunnelling, which was calculated again with the walls' scattering added to the modes' widths. Of the heat in those grains, tunnelling aside, half is carried below 61 cm⁻¹ and nine tenths below 278, and the lowest three branches carry 46%. With tunnelling, the conductivity within such a grain is 1.36 W/(m K) along a, 0.94 along b and 0.98 along c. Tunnelling isn't calculated again for the mean values without four-phonon scattering and with one isotope of each element, but is held at 0.41 W/(m K).", "By the fitted force constants, the lowest optical mode at Γ is 43 cm⁻¹, moving the atoms mostly along c, with 42% of its kinetic energy on O, 38% on Sb and 12% on K; and the lowest mode of the waves that double the cell, at q = (0, 1/2, 0), is 30 cm⁻¹, moving the atoms mostly along c, with 38% of its kinetic energy on O, 36% on Sb and 18% on K. Under 40 cm⁻¹ the fit can be off by tens of cm⁻¹, and can hide a weak instability. A mode can be low because its atoms are heavy, so these shares needn't show which atom is held most loosely.", "A separate calculation of its harmonic spectrum, by frozen waves, found no imaginary mode at its own wavevectors."]}, "run_times": {"this_property": ["Drawing of randomly displaced supercells: 9 s on 4 vCPUs (AMD EPYC).", "r²SCAN single point, 74 runs: from 6 s (168 atoms, 1 k-point) to 62 s (280 atoms, 4 k-points) on 16 vCPUs, summing to 27 min.", "r²SCAN DFPT permittivity and Born charges with their ground state (56 atoms, 16 k-points, further k-points of its own for the field's response): 27 s on 16 vCPUs (AMD EPYC).", "phono3py and FourPhonon, phonon Boltzmann transport with three-phonon scattering and randomly sampled four-phonon processes, after a fit of force constants to given forces (56 atoms, 63 three-phonon q-points): 21 min on 32 vCPUs (AMD EPYC).", "Together these used 19 vCPU-hours."]}}